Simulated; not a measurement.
{"formula": "NaLiB2N2H10", "space_group": "P-1", "property": "lattice thermal conductivity", "of": {"temperature_K": 300}, "method": {"name": "the phonons' Boltzmann equation with three-phonon, four-phonon and isotope scattering, and wave-like tunnelling between branches, on forces from r²SCAN", "program": "The DFT code, phono3py 4.13 and FourPhonon 1.3, with our own scripts for the force constants", "known_error": "In our tests near 300 K, some in PBEsol, crystals that were too anharmonic for this method or had imaginary modes came out at 0.3 to 4 times the measured value."}, "notes": ["The crystal is taken as perfectly ordered, and any mixing of its elements on one kind of site, as in a solid solution, would usually lower the conductivity, and greatly if their masses differ widely.", "An element's sites are numbered in the order in which the structure lists them.", "Wavevectors q are in the reciprocal axes of the conventional cell.", "The remaining notes are on the crystal's structure and ground state.", "The gap in r²SCAN is typically 20 to 30% too narrow, by our tests."], "caution": "Some of these results are doubtful; see the notes after them.", "values": {"conductivity_W_per_m_K": null}, "structure": {"cell": {"a": 5.056, "b": 7.147, "c": 8.777, "alpha": 102.55, "beta": 101.36, "gamma": 109.6}, "sites": [["Na", "2i", 0.1476, 0.268, 0.4813], ["Li", "2i", 0.4907, 0.061, 0.8697], ["B", "2i", -0.0366, 0.8717, 0.2478], ["B", "2i", 0.3551, 0.6894, 0.6967], ["N", "2i", 0.1078, 0.7573, 0.1429], ["N", "2i", 0.4883, 0.2214, 0.1163], ["H", "2i", 0.0452, 0.9756, 0.7941], ["H", "2i", -0.0232, 0.6825, 0.0262], ["H", "2i", 0.0974, 0.5725, 0.6704], ["H", "2i", 0.1159, 0.9365, 0.3904], ["H", "2i", 0.1325, 0.6419, 0.1868], ["H", "2i", 0.2677, 0.1704, 0.0979], ["H", "2i", 0.2911, 0.2366, 0.7577], ["H", "2i", 0.3625, 0.8316, 0.6373], ["H", "2i", 0.4738, 0.5898, 0.6231], ["H", "2i", 0.5394, 0.341, 0.0678]], "relaxed_in": "r²SCAN", "starting_structure": "a calculated one from the Open Quantum Materials Database"}, "ground_state": {"method": "r²SCAN", "program": "dft", "energy_above_hull_meV_per_atom": 34, "magnetic_order": "none"}, "notes_on_the_results": {"notes": ["The conductivity isn't settled, since the calculation gives its phonons a mean width of 35.1% of their frequencies, counting none as over 100%, which is too wide for the method, whose limit is 8%. That width may be the method's error, since the crystal has stiff bonds, with phonons up to 3531 cm⁻¹, and where such bonds swing, as in a molecular ion, this method can overstate four-phonon scattering. Without four-phonon scattering, whose calculated rates are unsure once they are so high, the mean width would be 6.7%. The fitted force constants give no imaginary phonon.", "The solution itself came to 2.12 W/(m K), as a mean over directions. That and the figures below may be far off, and count as no values. In our tests, crystals that were too anharmonic mostly came out at 0.4 to 0.9 times their measured conductivities, but CuI at 4 times. The force constants were fitted to the forces in 142 randomly displaced supercells, with Born charges found by perturbation theory with r²SCAN.", "By direction, the solution came to 1.95 W/(m K) along a, 2.14 along b and 2.27 along c, and its principal values are 1.71, 2.14 and 2.51. The lowest lies 46° from a.", "The heat capacity is 1.98 MJ/(m³ K). In displacements as large as classical thermal motion's, the cubic forces are 17% of the harmonic ones. The strongest bonds set that figure, which says little of a loosely held atom. Over all the modes, most of which carry little heat, the phonons' widths are on average 35.1% of their frequencies, and would be 6.7% without four-phonon scattering. Four-phonon collisions make 48% of the scattering of those that carry the heat.", "Half of the heat is carried by phonons below 48 cm⁻¹, and nine tenths below 107, in a spectrum that reaches 3531 and whose widest gap runs from 2370 to 3452. Half is carried by free paths of over 5.4 nm, in modes that hold 0.63% of the heat capacity. Half is carried by phonons that are faster than 2.7 km/s, and half by those that live longer than 1.6 ps. These medians follow whichever modes still carry the heat, so more scattering can raise them.", "By frequency, in steps of 20 cm⁻¹ from zero, the shares of the heat are 8, 26, 35, 12, 8, 4 and 2%, with 5% above 140. By branch, counted from the lowest at each wavevector, the first 6 carry 28, 27, 27, 4, 4 and 2%, and the other 90 together 8%.", "These are the 8 modes with the largest shares of the heat on this mesh of 175 wavevectors, each with its number of equivalent wavevectors, its frequency, speed and lifetime, and their joint share: branch 1 at q = (0, 1/5, 0), ×2, 19 cm⁻¹, 2.7 km/s, 9.0 ps, 4.8%; branch 3 at q = (1/7, −1/5, 0), ×2, 49 cm⁻¹, 5.1 km/s, 2.1 ps, 4.1%; branch 3 at q = (0, 0, 1/5), ×2, 48 cm⁻¹, 5.8 km/s, 1.8 ps, 3.5%; branch 3 at q = (1/7, 0, 0), ×2, 45 cm⁻¹, 4.0 km/s, 2.9 ps, 3.4%; branch 1 at q = (0, 0, 1/5), ×2, 22 cm⁻¹, 3.1 km/s, 5.8 ps, 3.2%; branch 3 at q = (1/7, 0, −1/5), ×2, 59 cm⁻¹, 4.9 km/s, 1.9 ps, 3.1%; branch 2 at q = (1/7, 0, 0), ×2, 31 cm⁻¹, 3.1 km/s, 4.3 ps, 3.0%; branch 3 at q = (0, 1/5, 0), ×2, 51 cm⁻¹, 5.2 km/s, 1.5 ps, 2.9%. The modes nearest Γ also stand for the longer waves that the mesh misses, so their shares, and those of the lowest frequencies, depend on the mesh. The four-phonon rates are sampled at random, so the lifetime and share of a mode that is scattered mostly that way can be far off.", "It would be 25% higher without four-phonon scattering, the same with one isotope of each element, and the same by relaxation times. Tunnelling between modes gives 80% of it, or 1.7 W/(m K), which is left out of the shares of the heat above. Our own correction for the longest sound waves, which phono3py's mesh samples poorly, gives 4% of the conductivity. In grains of 100 nm, whose walls scatter every phonon, it is 2.09 W/(m K), or 99% as much. That includes 1.7 W/(m K) of tunnelling, which was calculated again with the walls' scattering added to the modes' widths. Of the heat in those grains, tunnelling aside, half is carried below 48 cm⁻¹ and nine tenths below 111, and the lowest three branches carry 80%. With tunnelling, the conductivity within such a grain is 1.92 W/(m K) along a, 2.12 along b and 2.23 along c. Tunnelling isn't calculated again for the mean values without four-phonon scattering and with one isotope of each element, but is held at 1.7 W/(m K).", "By the fitted force constants, the lowest optical mode at Γ is 91 cm⁻¹, with 42% of its kinetic energy on Na, 22% on B (14% on B2), 20% on N (14% on N1) and 11% on H; and the lowest mode of the waves that double the cell, at q = (0, 1/2, 1/2), is 32 cm⁻¹, with 40% of its kinetic energy on N (21% on N2 and 19% on N1), 21% on B (11% on B1 and 10% on B2), 17% on Na, 12% on H and 10% on Li. Under 40 cm⁻¹ the fit can be off by tens of cm⁻¹, and can hide a weak instability. A mode can be low because its atoms are heavy, so these shares needn't show which atom is held most loosely.", "At 300 K its phonons are strongly damped. Heat then also shifts their frequencies, which is left out, and can change the value by a third or more. The widths and the four-phonon share may be too high, and the conductivity too low, since the crystal has stiff bonds, with phonons up to 3531 cm⁻¹, and where such bonds swing, as in a molecular ion, this method can overstate four-phonon scattering. Hydrogen's zero-point motion is large, and its effect on the force constants is left out. In our test, r²SCAN gave LiH 1.5 times its measured conductivity, and NaH 3 times a pressed pellet's.", "In its harmonic spectrum, by frozen waves, a mode at Γ or on the zone's boundary is too soft, beside the calculation's noise, to be sure of its frequency or that it's real.", "The remaining notes are on the crystal's structure and ground state.", "Learned potentials relaxed some other structures of this formula and put them higher, and DFT didn't calculate them, so one may still be lower."]}, "run_times": {"this_property": ["Drawing of randomly displaced supercells: 5 s on 4 vCPUs (AMD EPYC).", "r²SCAN single point, 146 runs: from 4 s (160 atoms, 2 k-points) to 12 s (160 atoms, 6 k-points) on 16 vCPUs (AMD EPYC), summing to 18 min.", "r²SCAN DFPT permittivity and Born charges with their ground state (32 atoms, 48 k-points, further k-points of its own for the field's response): 14 s on 16 vCPUs (AMD EPYC).", "phono3py and FourPhonon, phonon Boltzmann transport with three-phonon scattering and randomly sampled four-phonon processes, after a fit of force constants to given forces (32 atoms, 175 three-phonon q-points): 27 min on 32 vCPUs (AMD EPYC).", "Together these used 19 vCPU-hours."]}}